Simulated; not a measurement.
{"formula": "MgSiO3", "space_group": "C2/c", "property": "point defect", "of": {"defect": "Al on Si's site"}, "method": {"name": "HSE06 supercell at one k-point, with the atoms held where r²SCAN left them after a search in PBEsol, and corrected for its size", "program": "VASP 6.6.1, with our DFT code for the band gap and the permittivities, and pydefect 0.10.1 for the correction", "known_error": "Only two deep acceptors' levels were checked, which were 0.06 and 0.13 eV deeper than measured."}, "notes": ["Charges from +3 to −1 were calculated, in a supercell of 80 atoms whose images lie 10.1 Å apart. There, at one mean-value k-point, away from Γ, VASP relaxed 15 defect structures with PBEsol, and then, with r²SCAN, the best at each charge that the defect held. A relaxation stops, often at its first step in the second functional, once it is predicted to gain under 4 meV more in the first or 8 meV in the second, and that gain is counted. One that runs out of steps may have up to 50 meV left. The size correction (after Kumagai and Oba) uses a static permittivity of 6.0 to 7.0 by axis.", "Only the nearest neighbours are listed, so longer bonds may be left out.", "The remaining notes are on the crystal's structure and ground state.", "The gap in r²SCAN is typically 20 to 30% too narrow, by our tests."], "caution": "Some of these results are doubtful; see the notes after them.", "structure": {"cell": {"a": 10.064, "b": 8.719, "c": 5.309, "beta": 112.5}, "sites": [["Mg", "4e", 0, 0.0976, 0.25], ["Mg", "4e", 0, 0.7378, 0.25], ["Si", "8f", 0.2081, 0.4097, 0.2039], ["O", "8f", 0.1183, 0.0931, 0.6647], ["O", "8f", 0.1222, 0.2521, 0.1579], ["O", "8f", 0.1513, 0.4709, 0.8827]], "relaxed_in": "r²SCAN", "starting_structure": "a calculated one from the Materials Project"}, "values": {"host_band_gap_eV": 6.58, "stable_charges": null, "transition_levels": [{"charges": "+2/0", "above_valence_band_eV": null, "below_conduction_band_eV": null}, {"charges": "0/-1", "above_valence_band_eV": 1.49, "below_conduction_band_eV": 5.1}]}, "ground_state": {"method": "r²SCAN", "program": "our DFT code", "energy_above_hull_meV_per_atom": 7, "magnetic_order": "none"}, "notes_on_the_results": {"notes": ["VASP then ran HSE06 on four of the defect's structures and on the perfect cell, with the atoms held. Those are the states that were stable in r²SCAN or might become so, and the hybrid hasn't tested any other charge. The valence-band top is the perfect cell's highest level, moved by r²SCAN's step from its k-point to the true top, and the gap of 6.6 eV is HSE06's by our DFT code.", "The study in r²SCAN has these doubts. The closed shell at a charge of +1 came out unstable beside a stable open one, from whose structure it wasn't started. So a lower form or spin of it may have been missed, and its energy and levels aren't settled. The hybrid ran only on its structures, so a level beside a charge of +1 isn't settled here either.", "As the Fermi level rises through the gap, the defect's charge seems to go from +2 to 0, then −1. (+2/0) isn't settled, and came out 0.29 eV above the valence-band top and 6.30 eV below the conduction-band bottom. It takes more than one electron at once (negative U), and there the charge +1 lies 0.21 eV higher. (0/−1) lies 1.49 eV above the valence-band top and 5.10 eV below the conduction-band bottom.", "Counting from the valence-band top, the study from r²SCAN's energies, in the same gap, has (+2/0) at 0.12 eV; (0/−1) at 1.63 eV. Not all of that study's levels are settled.", "At a charge of −1, it has 4 O at 1.69 to 1.79 Å, where Si had 4 O at 1.59 to 1.67 Å. At a charge of 0, with one unpaired electron and 79% of the atoms' spin on one O, it has 4 O at 1.70 to 1.77 Å, where Si had 4 O at 1.59 to 1.67 Å. At a charge of +2, with one unpaired electron and 71% of the atoms' spin on one O, it has 4 O at 1.70 to 1.87 Å, where Si had 4 O at 1.59 to 1.67 Å (of which 1 O is now 2.09 Å away), and lies 1.0 Å off the site, and one O atom has moved 1.3 Å off its site, and two O have formed a bond of 1.37 Å.", "At a charge of 0, HSE06 leaves a force of 1.1 eV/Å, net of any in the perfect cell, on an atom, so that state might gain up to some tenths of an eV by relaxing.", "That near the valence-band top, and at so high a charge, (+2/0) may not lie in the gap at all, given the error of the correction for the cell's size.", "HSE06 often makes so wide a gap too narrow, by a few tenths of an eV or, in the widest, by over 2 eV, so levels may lie further from one edge or both than is given, and one just inside the true gap may be missed.", "The remaining notes are on the crystal's structure and ground state.", "The crystal lies 7 meV per atom above another structure of this formula, a measured one (COD 1548551) in space group P2_1/c."]}, "run_times": {"this_property": ["Our DFT code, r²SCAN single point (20 atoms, 45 k-points): 10 s on 4 vCPUs (AMD EPYC 7R43).", "Our DFT code, HSE06 single point with band energies (20 atoms, 30 k-points, bands at 1 k-point): 41 s on 16 vCPUs (AMD EPYC).", "Our DFT code, r²SCAN single point with band energies (20 atoms, 100 k-points, bands at 4 k-points): 12 s on 4 vCPUs (AMD EPYC).", "Our DFT code, r²SCAN DFPT Γ-point phonons, permittivity and Born charges with their ground state (20 atoms, 45 k-points, further k-points of its own for the field's response): 2.0 min on 4 vCPUs (Intel Xeon Platinum 8488C).", "pydefect, finite-size charge corrections, 19 runs: 2 to 3 s each on 4 vCPUs, summing to 48 s.", "Its runs, timed or not, include those on the perfect crystal, and the semilocal search for the defect's structures."]}}